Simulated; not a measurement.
{"material": "amorphous Mg₀.₆Al₀.₄O₁.₀₃N₀.₁₁ on GaN", "family": "amorphous insulators on GaN and silicon carbide", "design": {"channel": "GaN", "host": "Mg", "guest": "Al", "share": 0.4, "nitrogen": 0.1}, "what": "one periodic stack of amorphous Mg₀.₆Al₀.₄O₁.₀₃N₀.₁₁ and GaN(0001), with two interfaces", "formula": "Al26Ga120Mg39H18N128O75", "method": "Quenched from the melt with the learned potential PET-MAD, and partly relaxed in r²SCAN with the channel's inner planes held. The barriers use this stack's line-up, HSE06 edges for the channel, and dielectric-dependent PBE0 edges for the vibrating glass. The channel is two mirrored halves, whose backs are capped with hydrogen and face each other across a gap.", "check_against_measurements": {"summary": "Barriers for holes were compared with 18 photoemission values from three groups, mostly of simple oxides on GaN. A change of insulator within one group's values was 0.63 eV off, against 1.03 eV for predicting no change, but among the metal oxides alone it was hardly better than predicting no change. Barriers for electrons failed the same check (1.6 eV off, no better than no change), and oxynitrides, the interface's own dipole and the other properties are unchecked.", "properties": {"barrier for holes": {"bar": "missed, with an error in a change of 0.63 eV, where 0.5 was allowed and predicting no change gives 1.03", "least_change_taken_as_resolved": "0.65 eV"}}, "failed": {"barrier for electrons": "an error in a change of 1.63 eV, against a bar of 0.50 and 1.60 for predicting no change"}}, "known_limit": "Against 12 measured cases on GaN and SiC, ten of this method's conduction edges were within about 0.8 eV, as often high as low. MgO's was about 3 eV too low, and that of an oxide of Al and Ti 1.5 eV too high. So a change in the barrier for electrons between insulators was no better than predicting none.", "caveats": ["By our own rule, a cell is partly crystallised if its cations' strongest Bragg peak is over half a perfect crystal's. Glassy ones have 0.15 to 0.4 of it, and some lie between.", "The hybrid's gaps of these glasses can miss those of real films by about 2 eV either way. Silica's is 9.9 eV against a measured 8.9 (Afanas'ev and Stesmans, 2000), and MgO's barriers on GaN are 2.3 eV for holes and 0.1 for electrons, against a measured 1.2 and 2.8 (Supardan and colleagues, 2019)."], "why_null": "On GaN, this method put the conduction edge about 3 eV too low for MgO, and 1.5 eV too high for an oxide of Al and Ti, so it gives no barrier for electrons for insulators like those.", "against_photoemission": "This very pair wasn't compared. In the check's MgO on GaN, the insulator's conduction edge over the channel's valence edge is 2.91 eV below one group's measured value, and the barrier for holes is 1.12 eV above one group's measured value. Nitrogen moves the valence edge, and this design may miss by another amount.", "quench_ps": 13.8, "partly_crystallised": false, "strongest_bragg_peak_of_the_cations": 0.266, "barriers_ev": {"electrons": null, "holes": 0.833}, "r2scan_gap_at_one_k_point_ev": 1.241, "largest_force_left_ev_angstrom": 0.086, "structure_from_learned_potential": {"lattice_angstrom": [[9.567, 5.524, 0.0], [-9.567, 5.524, 0.0], [0.0, 0.0, 47.874]], "sites_fractional": [["Ga", 0.0024, 0.5016, 0.5863], ["Ga", 0.1675, 0.8354, 0.5836], ["Ga", 0.0003, 0.9998, 0.5866], ["Ga", 0.1711, 0.3383, 0.5869], ["Ga", 0.3337, 0.6693, 0.5831], ["Ga", 0.3354, 0.1718, 0.5859], ["Ga", 0.5034, 0.5014, 0.5842], ["Ga", 0.6663, 0.8337, 0.5844], ["Ga", 0.5013, 0.0023, 0.5851], ["Ga", 0.669, 0.3333, 0.5858], ["Ga", 0.8383, 0.6719, 0.5873], ["Ga", 0.8353, 0.1649, 0.5878], ["N", 0.1663, 0.6674, 0.5716], ["N", 0.3349, 0.0045, 0.5723], ["N", 0.1673, 0.17, 0.5732], ["N", 0.3357, 0.5015, 0.5719], ["N", 0.5012, 0.8355, 0.5716], ["N", 0.5033, 0.3348, 0.5722], ["N", 0.671, 0.6684, 0.5728], ["N", 0.8338, 0.0012, 0.5724], ["N", 0.6717, 0.1681, 0.573], ["N", 0.8352, 0.5033, 0.5734], ["N", 0.0001, 0.8343, 0.5719], ["N", 0.0011, 0.3326, 0.574], ["Ga", 0.166, 0.6664, 0.5311], ["Ga", 0.3337, 0.0009, 0.5315], ["Ga", 0.1666, 0.167, 0.5322], ["Ga", 0.3331, 0.4994, 0.5313], ["Ga", 0.5005, 0.834, 0.5311], ["Ga", 0.5004, 0.333, 0.5315], ["Ga", 0.668, 0.6671, 0.5317], ["Ga", 0.8339, 0.0009, 0.5319], ["Ga", 0.668, 0.167, 0.532], ["Ga", 0.8337, 0.5009, 0.5323], ["Ga", 0.9993, 0.8333, 0.5315], ["Ga", 0.9999, 0.3327, 0.5325], ["N", 0.0, 0.5, 0.5184], ["N", 0.1667, 0.8333, 0.5184], ["N", 0.0, 0.0, 0.5184], ["N", 0.1667, 0.3333, 0.5184], ["N", 0.3333, 0.6667, 0.5184], ["N", 0.3333, 0.1667, 0.5184], ["N", 0.5, 0.5, 0.5184], ["N", 0.6667, 0.8333, 0.5184], ["N", 0.5, 0.0, 0.5184], ["N", 0.6667, 0.3333, 0.5184], ["N", 0.8333, 0.6667, 0.5184], ["N", 0.8333, 0.1667, 0.5184], ["Ga", 0.0, 0.5, 0.4776], ["Ga", 0.1667, 0.8333, 0.4776], ["Ga", 0.0, 0.0, 0.4776], ["Ga", 0.1667, 0.3333, 0.4776], ["Ga", 0.3333, 0.6667, 0.4776], ["Ga", 0.3333, 0.1667, 0.4776], ["Ga", 0.5, 0.5, 0.4776], ["Ga", 0.6667, 0.8333, 0.4776], ["Ga", 0.5, 0.0, 0.4776], ["Ga", 0.6667, 0.3333, 0.4776], ["Ga", 0.8333, 0.6667, 0.4776], ["Ga", 0.8333, 0.1667, 0.4776], ["N", 0.1667, 0.6667, 0.4642], ["N", 0.3333, 1.0, 0.4642], ["N", 0.1667, 0.1667, 0.4642], ["N", 0.3333, 0.5, 0.4642], ["N", 0.5, 0.8333, 0.4642], ["N", 0.5, 0.3333, 0.4642], ["N", 0.6667, 0.6667, 0.4642], ["N", 0.8333, 1.0, 0.4642], ["N", 0.6667, 0.1667, 0.4642], ["N", 0.8333, 0.5, 0.4642], ["N", 0.0, 0.8333, 0.4642], ["N", 1.0, 0.3333, 0.4642], ["Ga", 0.1667, 0.6667, 0.4233], ["Ga", 0.3333, 1.0, 0.4233], ["Ga", 0.1667, 0.1667, 0.4233], ["Ga", 0.3333, 0.5, 0.4233], ["Ga", 0.5, 0.8333, 0.4233], ["Ga", 0.5, 0.3333, 0.4233], ["Ga", 0.6667, 0.6667, 0.4233], ["Ga", 0.8333, 1.0, 0.4233], ["Ga", 0.6667, 0.1667, 0.4233], ["Ga", 0.8333, 0.5, 0.4233], ["Ga", 0.0, 0.8333, 0.4233], ["Ga", 1.0, 0.3333, 0.4233], ["N", 0.0, 0.5, 0.4099], ["N", 0.1667, 0.8333, 0.4099], ["N", 0.0, 0.0, 0.4099], ["N", 0.1667, 0.3333, 0.4099], ["N", 0.3333, 0.6667, 0.4099], ["N", 0.3333, 0.1667, 0.4099], ["N", 0.5, 0.5, 0.4099], ["N", 0.6667, 0.8333, 0.4099], ["N", 0.5, 0.0, 0.4099], ["N", 0.6667, 0.3333, 0.4099], ["N", 0.8333, 0.6667, 0.4099], ["N", 0.8333, 0.1667, 0.4099], ["Ga", 0.0, 0.5, 0.3691], ["Ga", 0.1667, 0.8333, 0.3691], ["Ga", 0.0, 0.0, 0.3691], ["Ga", 0.1667, 0.3333, 0.3691], ["Ga", 0.3333, 0.6667, 0.3691], ["Ga", 0.3333, 0.1667, 0.3691], ["Ga", 0.5, 0.5, 0.3691], ["Ga", 0.6667, 0.8333, 0.3691], ["Ga", 0.5, 0.0, 0.3691], ["Ga", 0.6667, 0.3333, 0.3691], ["Ga", 0.8333, 0.6667, 0.3691], ["Ga", 0.8333, 0.1667, 0.3691], ["N", 0.1667, 0.6667, 0.3557], ["N", 0.3333, 1.0, 0.3557], ["N", 0.1667, 0.1667, 0.3557], ["N", 0.3333, 0.5, 0.3557], ["N", 0.5, 0.8333, 0.3557], ["N", 0.5, 0.3333, 0.3557], ["N", 0.6667, 0.6667, 0.3557], ["N", 0.8333, 1.0, 0.3557], ["N", 0.6667, 0.1667, 0.3557], ["N", 0.8333, 0.5, 0.3557], ["N", 0.0, 0.8333, 0.3557], ["N", 1.0, 0.3333, 0.3557], ["H", 0.3333, 1.0, 0.3344], ["H", 0.1667, 0.1667, 0.3344], ["H", 0.3333, 0.5, 0.3344], ["H", 0.5, 0.8333, 0.3344], ["H", 0.6667, 0.6667, 0.3344], ["H", 0.6667, 0.1667, 0.3344], ["H", 0.8333, 0.5, 0.3344], ["H", 0.0, 0.8333, 0.3344], ["H", 1.0, 0.3333, 0.3344], ["Ga", 0.0005, 0.5018, 0.002], ["Ga", 0.165, 0.8287, 0.9997], ["Ga", 0.9996, 0.0012, 0.9977], ["Ga", 0.1663, 0.3331, 0.0022], ["Ga", 0.329, 0.6671, 0.0024], ["Ga", 0.3298, 0.167, 0.9982], ["Ga", 0.4967, 0.5022, 0.9978], ["Ga", 0.667, 0.8299, 0.9999], ["Ga", 0.4988, 0.9971, 0.0081], ["Ga", 0.6652, 0.3333, 0.9997], ["Ga", 0.8289, 0.6618, 0.9966], ["Ga", 0.8296, 0.167, 0.9988], ["N", 0.1637, 0.6676, 0.0156], ["N", 0.3319, 1.0, 0.0127], ["N", 0.1653, 0.1635, 0.014], ["N", 0.3329, 0.5014, 0.0146], ["N", 0.5018, 0.8322, 0.0142], ["N", 0.4974, 0.3328, 0.0115], ["N", 0.666, 0.6643, 0.0131], ["N", 0.8321, 0.002, 0.0127], ["N", 0.6649, 0.1665, 0.0136], ["N", 0.83, 0.4981, 0.0137], ["N", 0.9977, 0.832, 0.0117], ["N", 0.995, 0.3305, 0.0131], ["Ga", 0.1661, 0.667, 0.0553], ["Ga", 0.3306, 0.0001, 0.0548], ["Ga", 0.1659, 0.1653, 0.0542], ["Ga", 0.3342, 0.4999, 0.0546], ["Ga", 0.5008, 0.8312, 0.0554], ["Ga", 0.4994, 0.3338, 0.0532], ["Ga", 0.667, 0.6657, 0.0535], ["Ga", 0.834, 0.0004, 0.0535], ["Ga", 0.6691, 0.1691, 0.0551], ["Ga", 0.833, 0.5011, 0.054], ["Ga", 0.9985, 0.8328, 0.053], ["Ga", 0.9994, 0.3329, 0.0543], ["N", 0.0, 0.5, 0.0676], ["N", 0.1667, 0.8333, 0.0676], ["N", 0.0, 0.0, 0.0676], ["N", 0.1667, 0.3333, 0.0676], ["N", 0.3333, 0.6667, 0.0676], ["N", 0.3333, 0.1667, 0.0676], ["N", 0.5, 0.5, 0.0676], ["N", 0.6667, 0.8333, 0.0676], ["N", 0.5, 0.0, 0.0676], ["N", 0.6667, 0.3333, 0.0676], ["N", 0.8333, 0.6667, 0.0676], ["N", 0.8333, 0.1667, 0.0676], ["Ga", 0.0, 0.5, 0.1085], ["Ga", 0.1667, 0.8333, 0.1085], ["Ga", 0.0, 0.0, 0.1085], ["Ga", 0.1667, 0.3333, 0.1085], ["Ga", 0.3333, 0.6667, 0.1085], ["Ga", 0.3333, 0.1667, 0.1085], ["Ga", 0.5, 0.5, 0.1085], ["Ga", 0.6667, 0.8333, 0.1085], ["Ga", 0.5, 0.0, 0.1085], ["Ga", 0.6667, 0.3333, 0.1085], ["Ga", 0.8333, 0.6667, 0.1085], ["Ga", 0.8333, 0.1667, 0.1085], ["N", 0.1667, 0.6667, 0.1219], ["N", 0.3333, 1.0, 0.1219], ["N", 0.1667, 0.1667, 0.1219], ["N", 0.3333, 0.5, 0.1219], ["N", 0.5, 0.8333, 0.1219], ["N", 0.5, 0.3333, 0.1219], ["N", 0.6667, 0.6667, 0.1219], ["N", 0.8333, 1.0, 0.1219], ["N", 0.6667, 0.1667, 0.1219], ["N", 0.8333, 0.5, 0.1219], ["N", 0.0, 0.8333, 0.1219], ["N", 1.0, 0.3333, 0.1219], ["Ga", 0.1667, 0.6667, 0.1627], ["Ga", 0.3333, 1.0, 0.1627], ["Ga", 0.1667, 0.1667, 0.1627], ["Ga", 0.3333, 0.5, 0.1627], ["Ga", 0.5, 0.8333, 0.1627], ["Ga", 0.5, 0.3333, 0.1627], ["Ga", 0.6667, 0.6667, 0.1627], ["Ga", 0.8333, 1.0, 0.1627], ["Ga", 0.6667, 0.1667, 0.1627], ["Ga", 0.8333, 0.5, 0.1627], ["Ga", 0.0, 0.8333, 0.1627], ["Ga", 1.0, 0.3333, 0.1627], ["N", 0.0, 0.5, 0.1761], ["N", 0.1667, 0.8333, 0.1761], ["N", 0.0, 0.0, 0.1761], ["N", 0.1667, 0.3333, 0.1761], ["N", 0.3333, 0.6667, 0.1761], ["N", 0.3333, 0.1667, 0.1761], ["N", 0.5, 0.5, 0.1761], ["N", 0.6667, 0.8333, 0.1761], ["N", 0.5, 0.0, 0.1761], ["N", 0.6667, 0.3333, 0.1761], ["N", 0.8333, 0.6667, 0.1761], ["N", 0.8333, 0.1667, 0.1761], ["Ga", 0.0, 0.5, 0.217], ["Ga", 0.1667, 0.8333, 0.217], ["Ga", 0.0, 0.0, 0.217], ["Ga", 0.1667, 0.3333, 0.217], ["Ga", 0.3333, 0.6667, 0.217], ["Ga", 0.3333, 0.1667, 0.217], ["Ga", 0.5, 0.5, 0.217], ["Ga", 0.6667, 0.8333, 0.217], ["Ga", 0.5, 0.0, 0.217], ["Ga", 0.6667, 0.3333, 0.217], ["Ga", 0.8333, 0.6667, 0.217], ["Ga", 0.8333, 0.1667, 0.217], ["N", 0.1667, 0.6667, 0.2304], ["N", 0.3333, 1.0, 0.2304], ["N", 0.1667, 0.1667, 0.2304], ["N", 0.3333, 0.5, 0.2304], ["N", 0.5, 0.8333, 0.2304], ["N", 0.5, 0.3333, 0.2304], ["N", 0.6667, 0.6667, 0.2304], ["N", 0.8333, 1.0, 0.2304], ["N", 0.6667, 0.1667, 0.2304], ["N", 0.8333, 0.5, 0.2304], ["N", 0.0, 0.8333, 0.2304], ["N", 1.0, 0.3333, 0.2304], ["H", 0.3333, 1.0, 0.2517], ["H", 0.1667, 0.1667, 0.2517], ["H", 0.3333, 0.5, 0.2517], ["H", 0.5, 0.8333, 0.2517], ["H", 0.6667, 0.6667, 0.2517], ["H", 0.6667, 0.1667, 0.2517], ["H", 0.8333, 0.5, 0.2517], ["H", 0.0, 0.8333, 0.2517], ["H", 1.0, 0.3333, 0.2517], ["O", 0.3419, 0.1864, 0.6249], ["O", 0.804, 0.8897, 0.6713], ["O", 0.8141, 0.9876, 0.913], ["Al", 0.3748, 0.6898, 0.797], ["Mg", 0.6873, 0.9156, 0.7027], ["O", 0.8322, 0.3853, 0.9179], ["Mg", 0.9261, 0.5192, 0.8884], ["Mg", 0.8358, 0.496, 0.6413], ["Mg", 0.6639, 0.6689, 0.6483], ["O", 0.6121, 0.9856, 0.674], ["Al", 0.1665, 0.1844, 0.9476], ["O", 0.0069, 0.5057, 0.6247], ["Al", 0.9544, 0.164, 0.7484], ["O", 0.8027, 0.5772, 0.8715], ["Mg", 0.665, 0.3306, 0.6907], ["O", 0.8512, 0.6817, 0.6279], ["Al", 0.7233, 0.2242, 0.9353], ["O", 0.9937, 0.513, 0.7345], ["Mg", 0.296, 0.9937, 0.9374], ["O", 0.7736, 0.438, 0.7768], ["N", 0.2698, 0.4305, 0.8669], ["O", 0.5566, 0.2775, 0.8299], ["Mg", 0.2238, 0.101, 0.7933], ["Mg", 0.6618, 0.1522, 0.6458], ["O", 0.6513, 0.6841, 0.9], ["Mg", 0.3391, 0.0175, 0.6412], ["O", 0.367, 0.8167, 0.7733], ["O", 0.6701, 0.3307, 0.6246], ["Mg", 0.4115, 0.3465, 0.8331], ["O", 0.5404, 0.9644, 0.7296], ["O", 0.048, 0.665, 0.9165], ["O", 0.3432, 0.8237, 0.6687], ["O", 0.8318, 0.1417, 0.6284], ["O", 0.0417, 0.7307, 0.674], ["O", 0.4486, 0.048, 0.8616], ["Mg", 0.0032, 0.8214, 0.9452], ["O", 0.6267, 0.4818, 0.6739], ["Al", 0.1442, 0.4276, 0.8429], ["O", 0.0884, 0.2189, 0.6758], ["Mg", 0.206, 0.3184, 0.7075], ["N", 0.1629, 0.2272, 0.9107], ["O", 0.3024, 0.1462, 0.9596], ["O", 0.0417, 0.4828, 0.8626], ["O", 0.8855, 0.7833, 0.7625], ["O", 0.0258, 0.2714, 0.8259], ["O", 0.8285, 0.2087, 0.7653], ["Mg", 0.1684, 0.5198, 0.7445], ["N", 0.9877, 0.9854, 0.6255], ["Al", 0.4414, 0.7619, 0.7432], ["O", 0.4987, 0.5048, 0.6234], ["O", 0.3015, 0.6755, 0.72], ["Mg", 0.5734, 0.3288, 0.7879], ["Mg", 0.4289, 0.6312, 0.8613], ["Al", 0.8254, 0.9747, 0.6383], ["O", 0.3361, 0.8833, 0.9072], ["Al", 0.6245, 0.6414, 0.8133], ["O", 0.2622, 0.6084, 0.8255], ["Mg", 0.5007, 0.8382, 0.6432], ["O", 0.4949, 0.3705, 0.8885], ["Mg", 0.0119, 0.0261, 0.9034], ["Al", 0.6497, 0.1298, 0.7479], ["O", 0.8484, 0.3859, 0.6722], ["Al", 0.63, 0.5447, 0.8764], ["O", 0.1667, 0.9937, 0.663], ["Al", 0.4648, 0.9868, 0.6903], ["Al", 0.4973, 0.9657, 0.8878], ["O", 0.1239, 0.937, 0.9127], ["O", 0.211, 0.553, 0.921], ["O", 0.1629, 0.8356, 0.6224], ["Mg", 0.3937, 0.4332, 0.7636], ["Mg", 0.5145, 0.5419, 0.6984], ["Al", 0.3197, 0.6625, 0.6845], ["Mg", 0.8745, 0.6302, 0.7893], ["Mg", 0.9678, 0.0315, 0.6923], ["Mg", 0.694, 0.6986, 0.7527], ["O", 0.807, 0.7244, 0.8157], ["Mg", 0.9977, 0.5437, 0.694], ["O", 0.3892, 0.4038, 0.7232], ["Al", 0.152, 0.8955, 0.6929], ["O", 0.7923, 0.1397, 0.9585], ["Mg", 0.0081, 0.0905, 0.8413], ["Al", 0.8482, 0.4957, 0.9478], ["Mg", 0.5536, 0.2416, 0.8757], ["O", 0.1018, 0.3216, 0.7395], ["O", 0.1756, 0.8233, 0.9608], ["Mg", 0.5144, 0.3423, 0.6425], ["Mg", 0.1316, 0.3952, 0.8989], ["N", 0.9969, 0.0167, 0.9578], ["O", 0.6991, 0.3293, 0.9618], ["Al", 0.4963, 0.0978, 0.8254], ["O", 0.5099, 0.1537, 0.672], ["O", 0.6653, 0.8339, 0.6236], ["Mg", 0.2068, 0.8376, 0.7909], ["N", 0.825, 0.6446, 0.9569], ["Al", 0.0332, 0.9323, 0.7493], ["O", 0.3692, 0.2958, 0.7919], ["Al", 0.7272, 0.8609, 0.8872], ["Mg", 0.8384, 0.1795, 0.8084], ["Mg", 0.019, 0.353, 0.6528], ["Mg", 0.2264, 0.9953, 0.8467], ["O", 0.2648, 0.181, 0.8561], ["O", 0.0519, 0.6751, 0.8036], ["O", 0.7125, 0.2778, 0.7259], ["O", 0.6335, 0.067, 0.8187], ["Mg", 0.1092, 0.6473, 0.8387], ["O", 0.8558, 0.0531, 0.7216], ["Mg", 0.1669, 0.6777, 0.6425], ["Al", 0.644, 0.9228, 0.8315], ["O", 0.3488, 0.5859, 0.7673], ["Al", 0.8428, 0.3869, 0.7504], ["O", 0.6858, 0.8391, 0.9616], ["O", 0.5844, 0.7424, 0.7285], ["O", 0.0746, 0.9825, 0.8205], ["O", 0.5986, 0.1227, 0.9092], ["Al", 0.3012, 0.2992, 0.8842], ["N", 0.5451, 0.5541, 0.8443], ["O", 0.1981, 0.3636, 0.6266], ["O", 0.3268, 0.0017, 0.8124], ["O", 0.4968, 0.0002, 0.6232], ["O", 0.3103, 0.6741, 0.9655], ["O", 0.1851, 0.3332, 0.9647], ["N", 0.4492, 0.6253, 0.6687], ["O", 0.5293, 0.1449, 0.7689], ["Al", 0.0235, 0.8457, 0.6414], ["O", 0.0126, 0.0635, 0.7676], ["O", 0.1897, 0.9576, 0.7635], ["O", 0.5913, 0.5574, 0.7799], ["O", 0.8192, 0.9969, 0.8196], ["N", 0.579, 0.8693, 0.8686], ["O", 0.3134, 0.959, 0.71], ["Al", 0.1627, 0.6471, 0.9442], ["O", 0.4904, 0.5263, 0.9603], ["O", 0.3333, 0.6641, 0.6219], ["Al", 0.1585, 0.8133, 0.897], ["Mg", 0.3699, 0.9898, 0.7495], ["O", 0.1514, 0.5352, 0.6733], ["Mg", 0.1617, 0.1608, 0.6432], ["Mg", 0.319, 0.5167, 0.9484], ["O", 0.8963, 0.9195, 0.8695], ["Al", 0.3562, 0.5268, 0.6368], ["Mg", 0.6596, 0.6637, 0.9425], ["O", 0.1146, 0.7986, 0.8614], ["O", 0.0455, 0.9363, 0.7135], ["Mg", 0.9137, 0.7652, 0.8514], ["Al", 0.8235, 0.9981, 0.949], ["O", 0.5524, 0.7659, 0.8091], ["Mg", 0.9062, 0.9101, 0.7982], ["O", 0.0061, 0.5216, 0.9638]]}, "structure_after_r2scan": {"lattice_angstrom": [[9.567, 5.524, 0.0], [-9.567, 5.524, 0.0], [0.0, 0.0, 47.874]], "sites_fractional": [["Ga", 0.002, 0.501, 0.5864], ["Ga", 0.167, 0.8348, 0.5838], ["Ga", 0.999, 0.9986, 0.5867], ["Ga", 0.1709, 0.3379, 0.5871], ["Ga", 0.3333, 0.6686, 0.5833], ["Ga", 0.3345, 0.1709, 0.5861], ["Ga", 0.5027, 0.501, 0.5843], ["Ga", 0.6654, 0.833, 0.5845], ["Ga", 0.5005, 0.0016, 0.5852], ["Ga", 0.6685, 0.3327, 0.5859], ["Ga", 0.8376, 0.6713, 0.5874], ["Ga", 0.8345, 0.1638, 0.5879], ["N", 0.1662, 0.6671, 0.5717], ["N", 0.3343, 0.004, 0.5723], ["N", 0.1669, 0.1695, 0.5733], ["N", 0.3353, 0.501, 0.5719], ["N", 0.5006, 0.835, 0.5717], ["N", 0.5025, 0.3342, 0.5723], ["N", 0.6704, 0.6679, 0.5728], ["N", 0.8329, 0.0005, 0.5724], ["N", 0.6712, 0.1676, 0.573], ["N", 0.8348, 0.5028, 0.5734], ["N", 0.9997, 0.8335, 0.5719], ["N", 0.0007, 0.3319, 0.5741], ["Ga", 0.166, 0.6664, 0.5313], ["Ga", 0.3337, 0.001, 0.5317], ["Ga", 0.1665, 0.1671, 0.5324], ["Ga", 0.3331, 0.4994, 0.5314], ["Ga", 0.5004, 0.834, 0.5313], ["Ga", 0.5003, 0.333, 0.5317], ["Ga", 0.668, 0.667, 0.5318], ["Ga", 0.8338, 0.0008, 0.5319], ["Ga", 0.668, 0.1669, 0.5321], ["Ga", 0.8336, 0.501, 0.5324], ["Ga", 0.9992, 0.8332, 0.5316], ["Ga", 0.9999, 0.3326, 0.5326], ["N", 0.0, 0.5, 0.5184], ["N", 0.1667, 0.8333, 0.5184], ["N", 0.0, 0.0, 0.5184], ["N", 0.1667, 0.3333, 0.5184], ["N", 0.3333, 0.6667, 0.5184], ["N", 0.3333, 0.1667, 0.5184], ["N", 0.5, 0.5, 0.5184], ["N", 0.6667, 0.8333, 0.5184], ["N", 0.5, 0.0, 0.5184], ["N", 0.6667, 0.3333, 0.5184], ["N", 0.8333, 0.6667, 0.5184], ["N", 0.8333, 0.1667, 0.5184], ["Ga", 0.0, 0.5, 0.4776], ["Ga", 0.1667, 0.8333, 0.4776], ["Ga", 0.0, 0.0, 0.4776], ["Ga", 0.1667, 0.3333, 0.4776], ["Ga", 0.3333, 0.6667, 0.4776], ["Ga", 0.3333, 0.1667, 0.4776], ["Ga", 0.5, 0.5, 0.4776], ["Ga", 0.6667, 0.8333, 0.4776], ["Ga", 0.5, 0.0, 0.4776], ["Ga", 0.6667, 0.3333, 0.4776], ["Ga", 0.8333, 0.6667, 0.4776], ["Ga", 0.8333, 0.1667, 0.4776], ["N", 0.1667, 0.6667, 0.4642], ["N", 0.3333, 1.0, 0.4642], ["N", 0.1667, 0.1667, 0.4642], ["N", 0.3333, 0.5, 0.4642], ["N", 0.5, 0.8333, 0.4642], ["N", 0.5, 0.3333, 0.4642], ["N", 0.6667, 0.6667, 0.4642], ["N", 0.8333, 1.0, 0.4642], ["N", 0.6667, 0.1667, 0.4642], ["N", 0.8333, 0.5, 0.4642], ["N", 0.0, 0.8333, 0.4642], ["N", 1.0, 0.3333, 0.4642], ["Ga", 0.1667, 0.6667, 0.4233], ["Ga", 0.3333, 1.0, 0.4233], ["Ga", 0.1667, 0.1667, 0.4233], ["Ga", 0.3333, 0.5, 0.4233], ["Ga", 0.5, 0.8333, 0.4233], ["Ga", 0.5, 0.3333, 0.4233], ["Ga", 0.6667, 0.6667, 0.4233], ["Ga", 0.8333, 1.0, 0.4233], ["Ga", 0.6667, 0.1667, 0.4233], ["Ga", 0.8333, 0.5, 0.4233], ["Ga", 0.0, 0.8333, 0.4233], ["Ga", 1.0, 0.3333, 0.4233], ["N", 0.0, 0.5, 0.4099], ["N", 0.1667, 0.8333, 0.4099], ["N", 0.0, 0.0, 0.4099], ["N", 0.1667, 0.3333, 0.4099], ["N", 0.3333, 0.6667, 0.4099], ["N", 0.3333, 0.1667, 0.4099], ["N", 0.5, 0.5, 0.4099], ["N", 0.6667, 0.8333, 0.4099], ["N", 0.5, 0.0, 0.4099], ["N", 0.6667, 0.3333, 0.4099], ["N", 0.8333, 0.6667, 0.4099], ["N", 0.8333, 0.1667, 0.4099], ["Ga", 0.0, 0.5, 0.3691], ["Ga", 0.1667, 0.8333, 0.3691], ["Ga", 0.0, 0.0, 0.3691], ["Ga", 0.1667, 0.3333, 0.3691], ["Ga", 0.3333, 0.6667, 0.3691], ["Ga", 0.3333, 0.1667, 0.3691], ["Ga", 0.5, 0.5, 0.3691], ["Ga", 0.6667, 0.8333, 0.3691], ["Ga", 0.5, 0.0, 0.3691], ["Ga", 0.6667, 0.3333, 0.3691], ["Ga", 0.8333, 0.6667, 0.3691], ["Ga", 0.8333, 0.1667, 0.3691], ["N", 0.1667, 0.6667, 0.3557], ["N", 0.3333, 1.0, 0.3557], ["N", 0.1667, 0.1667, 0.3557], ["N", 0.3333, 0.5, 0.3557], ["N", 0.5, 0.8333, 0.3557], ["N", 0.5, 0.3333, 0.3557], ["N", 0.6667, 0.6667, 0.3557], ["N", 0.8333, 1.0, 0.3557], ["N", 0.6667, 0.1667, 0.3557], ["N", 0.8333, 0.5, 0.3557], ["N", 0.0, 0.8333, 0.3557], ["N", 1.0, 0.3333, 0.3557], ["H", 0.3333, 1.0, 0.3344], ["H", 0.1667, 0.1667, 0.3344], ["H", 0.3333, 0.5, 0.3344], ["H", 0.5, 0.8333, 0.3344], ["H", 0.6667, 0.6667, 0.3344], ["H", 0.6667, 0.1667, 0.3344], ["H", 0.8333, 0.5, 0.3344], ["H", 0.0, 0.8333, 0.3344], ["H", 1.0, 0.3333, 0.3344], ["Ga", 0.001, 0.5011, 0.0016], ["Ga", 0.167, 0.8281, 0.9989], ["Ga", 0.9996, 0.001, 0.9978], ["Ga", 0.1674, 0.3322, 0.0021], ["Ga", 0.3289, 0.6655, 0.0018], ["Ga", 0.3297, 0.1656, 0.9977], ["Ga", 0.4971, 0.5021, 0.9981], ["Ga", 0.6678, 0.8297, 0.0001], ["Ga", 0.4999, 0.9973, 0.0075], ["Ga", 0.6659, 0.334, 0.0005], ["Ga", 0.8296, 0.6608, 0.9966], ["Ga", 0.8303, 0.1665, 0.9995], ["N", 0.1644, 0.6671, 0.0153], ["N", 0.3326, 0.9993, 0.0125], ["N", 0.1662, 0.1628, 0.0139], ["N", 0.3332, 0.501, 0.0146], ["N", 0.5014, 0.8314, 0.0139], ["N", 0.4968, 0.3319, 0.0116], ["N", 0.6669, 0.6641, 0.0133], ["N", 0.8328, 0.0016, 0.0132], ["N", 0.6654, 0.1665, 0.014], ["N", 0.8319, 0.4984, 0.014], ["N", 0.9998, 0.832, 0.0115], ["N", 0.9968, 0.3306, 0.0132], ["Ga", 0.1661, 0.667, 0.0549], ["Ga", 0.3306, 0.0, 0.0544], ["Ga", 0.1661, 0.1653, 0.054], ["Ga", 0.3341, 0.4999, 0.0544], ["Ga", 0.5007, 0.8311, 0.0551], ["Ga", 0.4989, 0.3336, 0.0531], ["Ga", 0.6672, 0.6656, 0.0535], ["Ga", 0.8341, 0.0003, 0.0537], ["Ga", 0.6688, 0.1688, 0.0551], ["Ga", 0.8335, 0.5013, 0.0541], ["Ga", 0.9989, 0.8327, 0.0527], ["Ga", 0.9997, 0.3331, 0.0541], ["N", 0.0, 0.5, 0.0676], ["N", 0.1667, 0.8333, 0.0676], ["N", 0.0, 0.0, 0.0676], ["N", 0.1667, 0.3333, 0.0676], ["N", 0.3333, 0.6667, 0.0676], ["N", 0.3333, 0.1667, 0.0676], ["N", 0.5, 0.5, 0.0676], ["N", 0.6667, 0.8333, 0.0676], ["N", 0.5, 0.0, 0.0676], ["N", 0.6667, 0.3333, 0.0676], ["N", 0.8333, 0.6667, 0.0676], ["N", 0.8333, 0.1667, 0.0676], ["Ga", 0.0, 0.5, 0.1085], ["Ga", 0.1667, 0.8333, 0.1085], ["Ga", 0.0, 0.0, 0.1085], ["Ga", 0.1667, 0.3333, 0.1085], ["Ga", 0.3333, 0.6667, 0.1085], ["Ga", 0.3333, 0.1667, 0.1085], ["Ga", 0.5, 0.5, 0.1085], ["Ga", 0.6667, 0.8333, 0.1085], ["Ga", 0.5, 0.0, 0.1085], ["Ga", 0.6667, 0.3333, 0.1085], ["Ga", 0.8333, 0.6667, 0.1085], ["Ga", 0.8333, 0.1667, 0.1085], ["N", 0.1667, 0.6667, 0.1219], ["N", 0.3333, 1.0, 0.1219], ["N", 0.1667, 0.1667, 0.1219], ["N", 0.3333, 0.5, 0.1219], ["N", 0.5, 0.8333, 0.1219], ["N", 0.5, 0.3333, 0.1219], ["N", 0.6667, 0.6667, 0.1219], ["N", 0.8333, 1.0, 0.1219], ["N", 0.6667, 0.1667, 0.1219], ["N", 0.8333, 0.5, 0.1219], ["N", 0.0, 0.8333, 0.1219], ["N", 1.0, 0.3333, 0.1219], ["Ga", 0.1667, 0.6667, 0.1627], ["Ga", 0.3333, 1.0, 0.1627], ["Ga", 0.1667, 0.1667, 0.1627], ["Ga", 0.3333, 0.5, 0.1627], ["Ga", 0.5, 0.8333, 0.1627], ["Ga", 0.5, 0.3333, 0.1627], ["Ga", 0.6667, 0.6667, 0.1627], ["Ga", 0.8333, 1.0, 0.1627], ["Ga", 0.6667, 0.1667, 0.1627], ["Ga", 0.8333, 0.5, 0.1627], ["Ga", 0.0, 0.8333, 0.1627], ["Ga", 1.0, 0.3333, 0.1627], ["N", 0.0, 0.5, 0.1761], ["N", 0.1667, 0.8333, 0.1761], ["N", 0.0, 0.0, 0.1761], ["N", 0.1667, 0.3333, 0.1761], ["N", 0.3333, 0.6667, 0.1761], ["N", 0.3333, 0.1667, 0.1761], ["N", 0.5, 0.5, 0.1761], ["N", 0.6667, 0.8333, 0.1761], ["N", 0.5, 0.0, 0.1761], ["N", 0.6667, 0.3333, 0.1761], ["N", 0.8333, 0.6667, 0.1761], ["N", 0.8333, 0.1667, 0.1761], ["Ga", 0.0, 0.5, 0.217], ["Ga", 0.1667, 0.8333, 0.217], ["Ga", 0.0, 0.0, 0.217], ["Ga", 0.1667, 0.3333, 0.217], ["Ga", 0.3333, 0.6667, 0.217], ["Ga", 0.3333, 0.1667, 0.217], ["Ga", 0.5, 0.5, 0.217], ["Ga", 0.6667, 0.8333, 0.217], ["Ga", 0.5, 0.0, 0.217], ["Ga", 0.6667, 0.3333, 0.217], ["Ga", 0.8333, 0.6667, 0.217], ["Ga", 0.8333, 0.1667, 0.217], ["N", 0.1667, 0.6667, 0.2304], ["N", 0.3333, 1.0, 0.2304], ["N", 0.1667, 0.1667, 0.2304], ["N", 0.3333, 0.5, 0.2304], ["N", 0.5, 0.8333, 0.2304], ["N", 0.5, 0.3333, 0.2304], ["N", 0.6667, 0.6667, 0.2304], ["N", 0.8333, 1.0, 0.2304], ["N", 0.6667, 0.1667, 0.2304], ["N", 0.8333, 0.5, 0.2304], ["N", 0.0, 0.8333, 0.2304], ["N", 1.0, 0.3333, 0.2304], ["H", 0.3333, 1.0, 0.2517], ["H", 0.1667, 0.1667, 0.2517], ["H", 0.3333, 0.5, 0.2517], ["H", 0.5, 0.8333, 0.2517], ["H", 0.6667, 0.6667, 0.2517], ["H", 0.6667, 0.1667, 0.2517], ["H", 0.8333, 0.5, 0.2517], ["H", 0.0, 0.8333, 0.2517], ["H", 1.0, 0.3333, 0.2517], ["O", 0.3401, 0.1841, 0.625], ["O", 0.8006, 0.886, 0.6712], ["O", 0.8107, 0.9934, 0.9133], ["Al", 0.3704, 0.6897, 0.7973], ["Mg", 0.6837, 0.9157, 0.703], ["O", 0.821, 0.3707, 0.9183], ["Mg", 0.91, 0.5062, 0.8885], ["Mg", 0.8352, 0.495, 0.6413], ["Mg", 0.6622, 0.6686, 0.6487], ["O", 0.6088, 0.9828, 0.6737], ["Al", 0.166, 0.1798, 0.9474], ["O", 0.0058, 0.5052, 0.6246], ["Al", 0.9474, 0.1628, 0.7481], ["O", 0.7925, 0.5741, 0.8734], ["Mg", 0.6626, 0.3297, 0.6904], ["O", 0.8496, 0.68, 0.6278], ["Al", 0.7105, 0.214, 0.9377], ["O", 0.9892, 0.5151, 0.7345], ["Mg", 0.3144, 0.9945, 0.9357], ["O", 0.7696, 0.4379, 0.7771], ["N", 0.2546, 0.4129, 0.864], ["O", 0.5477, 0.2784, 0.8282], ["Mg", 0.2187, 0.1038, 0.7933], ["Mg", 0.6598, 0.1497, 0.6461], ["O", 0.6532, 0.6921, 0.9016], ["Mg", 0.3373, 0.0151, 0.6419], ["O", 0.3656, 0.8185, 0.7734], ["O", 0.669, 0.3303, 0.6244], ["Mg", 0.3957, 0.3539, 0.8324], ["O", 0.5359, 0.9683, 0.7285], ["O", 0.0393, 0.6548, 0.9162], ["O", 0.3407, 0.8211, 0.6686], ["O", 0.8292, 0.1388, 0.6282], ["O", 0.037, 0.7275, 0.6734], ["O", 0.4771, 0.0653, 0.8638], ["Mg", 0.0063, 0.8233, 0.9459], ["O", 0.6245, 0.4799, 0.6738], ["Al", 0.1303, 0.4241, 0.8418], ["O", 0.0863, 0.2166, 0.6758], ["Mg", 0.1996, 0.3179, 0.708], ["N", 0.1573, 0.2257, 0.9107], ["O", 0.2998, 0.1383, 0.9593], ["O", 0.0356, 0.4835, 0.8627], ["O", 0.8808, 0.7823, 0.7633], ["O", 0.0045, 0.2718, 0.8251], ["O", 0.819, 0.2064, 0.7643], ["Mg", 0.1625, 0.5207, 0.7453], ["N", 0.9848, 0.9824, 0.6255], ["Al", 0.4362, 0.7609, 0.7437], ["O", 0.4977, 0.5041, 0.6234], ["O", 0.2982, 0.6744, 0.7203], ["Mg", 0.566, 0.3301, 0.7878], ["Mg", 0.4134, 0.6253, 0.8603], ["Al", 0.8228, 0.9723, 0.6384], ["O", 0.3214, 0.8678, 0.9042], ["Al", 0.6214, 0.6415, 0.8147], ["O", 0.2582, 0.61, 0.8261], ["Mg", 0.4984, 0.8369, 0.6434], ["O", 0.4904, 0.3862, 0.8932], ["Mg", 0.0061, 0.024, 0.9039], ["Al", 0.6407, 0.1335, 0.7472], ["O", 0.8458, 0.3821, 0.6719], ["Al", 0.6229, 0.5495, 0.8787], ["O", 0.1625, 0.9905, 0.663], ["Al", 0.4624, 0.9851, 0.6907], ["Al", 0.4943, 0.964, 0.8899], ["O", 0.1181, 0.9333, 0.9126], ["O", 0.2114, 0.5484, 0.9199], ["O", 0.1613, 0.8343, 0.6224], ["Mg", 0.389, 0.435, 0.7638], ["Mg", 0.5111, 0.5374, 0.6983], ["Al", 0.3171, 0.6605, 0.6848], ["Mg", 0.8723, 0.6299, 0.7899], ["Mg", 0.9645, 0.0284, 0.6923], ["Mg", 0.6879, 0.7013, 0.7548], ["O", 0.8056, 0.7255, 0.8168], ["Mg", 0.9938, 0.5406, 0.694], ["O", 0.3838, 0.4033, 0.7233], ["Al", 0.1455, 0.8915, 0.6929], ["O", 0.7928, 0.139, 0.9602], ["Mg", 0.9781, 0.0902, 0.8417], ["Al", 0.8477, 0.4921, 0.9474], ["Mg", 0.509, 0.2493, 0.8706], ["O", 0.0942, 0.3222, 0.7395], ["O", 0.1803, 0.8213, 0.9599], ["Mg", 0.513, 0.3405, 0.6425], ["Mg", 0.1226, 0.3896, 0.8979], ["N", 0.9953, 0.0156, 0.958], ["O", 0.7001, 0.3302, 0.963], ["Al", 0.4917, 0.098, 0.827], ["O", 0.5074, 0.1518, 0.672], ["O", 0.6629, 0.8326, 0.6236], ["Mg", 0.2098, 0.8401, 0.7915], ["N", 0.827, 0.6432, 0.9571], ["Al", 0.027, 0.93, 0.7495], ["O", 0.3571, 0.2981, 0.7921], ["Al", 0.7202, 0.8644, 0.8879], ["Mg", 0.8203, 0.1751, 0.807], ["Mg", 0.0169, 0.3511, 0.653], ["Mg", 0.2086, 0.9969, 0.8475], ["O", 0.3073, 0.1881, 0.8605], ["O", 0.0522, 0.6759, 0.803], ["O", 0.7092, 0.2831, 0.7258], ["O", 0.6185, 0.0588, 0.8166], ["Mg", 0.1037, 0.6502, 0.839], ["O", 0.8535, 0.0543, 0.7207], ["Mg", 0.1656, 0.6766, 0.6427], ["Al", 0.6325, 0.9199, 0.8316], ["O", 0.3429, 0.5858, 0.7676], ["Al", 0.8386, 0.3885, 0.7505], ["O", 0.6876, 0.8388, 0.9621], ["O", 0.5818, 0.7463, 0.7298], ["O", 0.0745, 0.009, 0.8221], ["O", 0.5624, 0.084, 0.9201], ["Al", 0.2997, 0.3018, 0.8856], ["N", 0.5402, 0.5554, 0.8459], ["O", 0.1974, 0.3628, 0.6267], ["O", 0.3187, 0.9986, 0.8152], ["O", 0.4947, 0.999, 0.6232], ["O", 0.3073, 0.6666, 0.9649], ["O", 0.1892, 0.3298, 0.9648], ["N", 0.4471, 0.6236, 0.669], ["O", 0.5178, 0.1488, 0.767], ["Al", 0.021, 0.8428, 0.6414], ["O", 0.0054, 0.0616, 0.767], ["O", 0.1836, 0.9566, 0.7643], ["O", 0.586, 0.5552, 0.7812], ["O", 0.8062, 0.9937, 0.8188], ["N", 0.5737, 0.8692, 0.8689], ["O", 0.3074, 0.9565, 0.7093], ["Al", 0.1617, 0.6425, 0.9431], ["O", 0.4916, 0.5273, 0.9609], ["O", 0.3324, 0.6626, 0.6219], ["Al", 0.1449, 0.8058, 0.8967], ["Mg", 0.3617, 0.9914, 0.7484], ["O", 0.1488, 0.5334, 0.6734], ["Mg", 0.1593, 0.1581, 0.6435], ["Mg", 0.319, 0.5113, 0.9474], ["O", 0.8879, 0.9214, 0.8697], ["Al", 0.3554, 0.5256, 0.6371], ["Mg", 0.6613, 0.6637, 0.943], ["O", 0.0989, 0.7976, 0.8612], ["O", 0.0393, 0.9306, 0.7137], ["Mg", 0.8966, 0.7578, 0.8541], ["Al", 0.8221, 0.9987, 0.9493], ["O", 0.5465, 0.7626, 0.8093], ["Mg", 0.9046, 0.913, 0.7992], ["O", 0.0061, 0.5182, 0.9634]]}, "definitions": "The barrier for holes is the channel's valence edge less the insulator's, and that for electrons is the insulator's conduction edge less the channel's. By our own rule, the glass's valence edge passes over one filled level for every 20 anions, which in oxides usually puts it 0.2 to 0.7 eV under the highest, and with nitrogen can put it further. Its conduction edge passes over up to as many empty levels that are spread over fewer than ten atoms.", "run_times": ["r²SCAN and HSE06 on the channel's crystal (4 atoms): 11 s on 16 vCPUs (Intel Xeon).", "melt, quench and vibrations of the glass with PET-MAD, 6 runs (129 atoms): 2,549 to 3,671 s each on 4 vCPUs (AMD EPYC).", "r²SCAN relaxation of the glass in the DFT code, 6 runs (129 atoms): 149 to 691 s each on 16 vCPUs (Intel Xeon).", "levels of the glass in the DFT code, once with HSE06 and twice with dielectric-dependent PBE0, 6 runs (129 atoms): 318 to 436 s each on 16 vCPUs (Intel Xeon).", "melt and quench of the insulator on the channel with PET-MAD, 10 runs (316 atoms): 1,097 to 2,435 s each on 16 vCPUs (AMD EPYC, Intel Xeon).", "r²SCAN relaxation of the stack in the DFT code, 10 runs (406 atoms): 398 to 680 s each on 16 vCPUs (Intel Xeon)."]}